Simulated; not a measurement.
{"formula": "Ag3IrO4", "space_group": "P4_122", "property": "band gap", "method": {"name": "HSE06, without phonons or spin–orbit coupling", "program": "dft", "known_error": "In our one test on a magnet of a 4d or 5d metal HSE06's gap was about 2 eV wider than the measured one, and in 44 magnetic insulators of 3d metals it missed by 0.7 eV on average."}, "notes": ["Whether the gap is direct is judged in the zone of the magnetic cell, which is twice as large as the crystal's primitive cell and folds its bands.", "HSE06 with spin–orbit coupling isn't set up here for magnets.", "Spin–orbit coupling, which is left out, may change this gap.", "An atomic sphere holds only a third to three quarters of a 4d or 5d ion's spin.", "The remaining notes are on the crystal's structure and ground state.", "The magnetic orders were compared without spin–orbit coupling, which is strong on Ir, and can change which is lowest.", "r²SCAN can choose the wrong magnetic order, or give one to a crystal that really has none."], "caution": "Some of these results are doubtful; see the notes after them.", "values": {"band_gap_eV": 0.98, "gap_type": "indirect", "least_direct_gap_eV": 1.03, "band_gap_with_spin_orbit_eV": null, "sizes_of_the_largest_moments_within_atomic_spheres_μB": {"Ir": 0.82, "O": 0.17}}, "structure": {"cell": {"a": 7.225, "c": 8.277}, "sites": [["Ag", "4a", 0, 0.186, 0], ["Ag", "4a", 0, 0.7513, 0], ["Ag", "4b", 0.5, 0.7984, 0], ["Ir", "4b", 0.5, 0.2779, 0], ["O", "8d", 0.0852, 0.3122, 0.7404], ["O", "8d", 0.3072, 0.473, 0.9858]], "relaxed_in": "r²SCAN", "starting_structure": "a calculated one from the Alexandria database"}, "ground_state": {"method": "r²SCAN", "program": "dft", "energy_above_hull_meV_per_atom": 54, "band_gap_eV": 0.11, "band_gap_with_spin_orbit_eV": 0.0, "magnetic_order": "antiferromagnetic"}, "notes_on_the_results": {"notes": ["HSE06 can hold up moments and open a false gap in a compound of a 4d or 5d metal that is really a metal, as many ruthenates and molybdates are."]}, "run_times": {"this_property": ["HSE06 single point with band energies, 3 runs (64 atoms, 4 k-points, spin-polarised): from 82 s (bands at 3 k-points) to 6.2 min (bands at 4 k-points) on 32 vCPUs, summing to 9.1 min.", "PBEsol+U single point, 2 runs (64 atoms, 4 k-points, spin-polarised): 31 to 37 s each on 4 vCPUs (AMD EPYC).", "PBEsol+U search for the lowest filling of the orbitals (64 atoms, 4 k-points, spin-polarised, light settings): 3.0 min on 16 vCPUs (AMD EPYC).", "Together these used 5.7 vCPU-hours."]}}